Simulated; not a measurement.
{"formula": "Tl3LaPu2S6", "space_group": "C2/m", "property": "Bader charges", "method": {"name": "r²SCAN+rVV10, with Bader's analysis of the density", "program": "our DFT code", "known_error": "In our tests on over 100 crystals, our DFT code's and VASP's mean charges of an element differed by 0.01 e in the median, and by about 0.3 e at most, in perchlorates, where our DFT code's match a calculation with all the electrons."}, "notes": ["A Bader charge is not an oxidation state: in a salt it's usually smaller, and in an alloy it also counts how the atoms share the space.", "Our own script averages the atoms' charges, and gives any maximum of the density on a bond between two like atoms of a non-metal or metalloid to those atoms.", "The values leave out spin–orbit coupling.", "The remaining notes are on the crystal's structure and ground state.", "A partly filled 5f shell has several states in r²SCAN, and a calculation can end in one that is up to 0.1 eV per atom above the lowest, with another gap and another ranking of the magnetic orders.", "r²SCAN puts the filled 5f levels of plutonium too high and the empty ones too low, so the real gap may be much wider than r²SCAN's. The ground state leaves out spin–orbit coupling, which may narrow or close its gap.", "r²SCAN+rVV10 can choose the wrong magnetic order, or give one to a crystal that really has none."], "caution": "The crystal's structure or ground state is in some doubt; see the notes after the results.", "structure": {"cell": {"a": 7.212, "b": 12.459, "c": 7.739, "beta": 108.01}, "sites": [["Tl", "2a", 0, 0, 0], ["Tl", "4g", 0, 0.3343, 0], ["La", "2d", 0, 0.5, 0.5], ["Pu", "4h", 0, 0.1667, 0.5], ["S", "4i", 0.2255, 0, 0.702], ["S", "8j", 0.2394, 0.3289, 0.705]], "relaxed_in": "r²SCAN+rVV10", "starting_structure": "a calculated one from the Alexandria database"}, "values": {"mean_charges_e": {"Tl": 0.59, "La": 1.9, "Pu": 1.81, "S": -1.22}, "mean_basin_volumes_Å3": {"Tl": 30.7, "La": 21.2, "Pu": 20.6, "S": 29.3}}, "ground_state": {"method": "r²SCAN+rVV10", "program": "our DFT code", "energy_above_hull_meV_per_atom": 4, "magnetic_order": "antiferromagnetic"}, "notes_on_the_results": {"notes": ["The remaining notes are on the crystal's structure and ground state.", "The ground state's moments on plutonium are the spins alone, without the orbital moments that spin–orbit coupling brings. The real moments on plutonium, and their order, may be quite different, or they may vanish."]}, "run_times": {"this_property": ["Our DFT code, r²SCAN+rVV10 single point with Bader charges (48 atoms, 48 k-points, spin-polarised): 8.0 min on 16 vCPUs (Intel Xeon)."]}}